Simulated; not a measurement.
{"property": "migration barrier of a dopant or an impurity", "host": "Si2N2O", "host_structure": "orthorhombic", "guest": "Cr", "defect": "interstitial Cr", "charge": 2, "unpaired_electrons": 4, "choice_of_charge": "A rough first look in r²SCAN tried the charges +3, +2, +1 and 0. This one was taken as the lowest of those over part of the gap. It needn't be the stable one at a given Fermi level.", "definition": "The highest point of the lowest path that was found on which the guest can travel without end in at least one direction, counted from the defect's lowest form (a form is a relaxed local minimum), at a fixed charge and spin. As for diffusion in equilibrium, the path needn't pass through that form, though a guest that starts there has to get out of it first. The guest may take a host atom's site while that atom stays beside it (within 3.3 Å for the lowest form, unless the path has a lower one, and about 4.7 Å on the way, or 0.3 Å more in the larger cell). It leaves out the energy to form the defect, and any trapping at others.", "method": "Plane-wave PAW DFT in our DFT code, on the host's r²SCAN lattice, with the supercell fixed and all atoms free. Forms were relaxed from many starts and joined by climbing-image elastic bands, in r²SCAN at 420 eV, in 80 sites with one mean-value k-point. The search then went on from its low forms and hops in 240 sites with the Γ point. In all it took 144 relaxations and 95 bands in r²SCAN. r²SCAN's barrier is from single points on the deciding structures, at 520 eV with one mean-value k-point. HSE06's adds to each of those the change from r²SCAN to HSE06 in the 80-site cell, where both relaxed the forms and the bands. HSE06 had no search of its own. The number of unpaired electrons was held, and a path on which it changes could be lower. A charged cell has a uniform background, and no correction, which would nearly cancel in a barrier. There is no zero-point, thermal, spin–orbit or added dispersion term.", "known_errors": "Against measured barriers of interstitials, r²SCAN missed 13 in covalent semiconductors, mostly silicon, by 0.11 eV on average (at worst 0.75 too low); 5 of H, Li and He in TiO₂, SnO₂ and In₂O₃ by 0.42 eV on average (at worst 1.15 too low); and 10 loosely measured ones, most in nitrides, by 0.43 eV on average (at worst 1.15 too low). HSE06 did about as well. None was of a halogen or in HfO₂, ZrO₂ or Al₂O₃, and a measured barrier can include trapping or be along a harder direction. The search can miss a lower form or path. A second one, with other random starts and twice the effort, moved 3 of 97 barriers by over 0.1 eV. VASP, on the same structures, came within 0.02 eV of 18 r²SCAN barriers of closed-shell defects in hosts with a gap, on average, and 0.11 at worst.", "migration_barrier_eV": {"r2SCAN": 0.3, "HSE06": 0.28}, "r2SCAN_barrier_is_for_travel": "along [0 0 1]", "directions": {"about": "These are r²SCAN's as relaxed, and those by extent count from form A. Directions and planes are in the conventional cell, and stand for their equivalents, which together may span more dimensions than one path does. All but the lowest had a lighter search, and so are upper bounds.", "r2SCAN_barriers_by_extent_of_travel_eV": {"along [0 0 1]": 0.3}}, "path": {"about": "Structures and energies here are r²SCAN's as relaxed, before the final single points, and energies count from form A. A letter stands for all of a form's copies by symmetry, and a hop may be taken either way. Up to five of the lowest forms are listed, with those on the path. Other atoms than those named may lie well off their sites.", "forms": {"A": {"r2SCAN_energy_eV": 0.0, "is": "Cr between the sites. Nearest to the guest are 1 O at 2.08 Å, 2 N at 2.18 to 2.25 Å, 1 O at 2.41 Å and 1 N at 2.55 Å."}, "B": {"r2SCAN_energy_eV": 0.01, "is": "Cr between the sites. Nearest to the guest are 2 O at 2.12 to 2.21 Å, 2 N at 2.20 Å and 1 O at 2.50 Å."}, "C": {"r2SCAN_energy_eV": 0.03, "is": "Cr between the sites. Nearest to the guest are 2 O at 1.94 to 2.07 Å and 2 N at 2.31 Å."}, "D": {"r2SCAN_energy_eV": 5.35, "is": "Cr between the sites, with a displaced Si atom 3.1 Å from it. Nearest to the guest are 1 O at 1.97 Å and 3 N at 2.08 to 2.11 Å."}}, "hops": [{"hop": 1, "between": ["C", "A"], "largest_moves": "Cr by 0.9 Å", "r2SCAN_energies_along_it_eV": [0.03, 0.08, 0.17, 0.07, 0.0]}, {"hop": 2, "between": ["C", "B"], "largest_moves": "Cr by 1.8 Å", "r2SCAN_energies_along_it_eV": [0.03, 0.2, 0.3, 0.22, 0.01], "is_the_highest": true, "its_moments_or_occupations_change_on_the_way": true}, {"hop": 3, "between": ["A", "B"], "largest_moves": "Cr by 0.7 Å", "r2SCAN_energies_along_it_eV": [0.0, 0.06, 0.15, 0.06, 0.01]}], "a_sequence_of_hops_that_repeats": [1, 2, 3], "at_the_highest_saddle": "Nearest to the guest are 2 O at 2.01 to 2.14 Å and 2 N at 2.49 Å."}, "r2SCAN_as_relaxed_by_sites_in_the_supercell_eV": {"80": 0.29, "240": 0.3, "80, for the larger cell's form and saddle": 0.29}, "structures": {"about": "The cells are the host's r²SCAN ones. The atoms are those within 4.5 Å of the guest, in Å from it, as r²SCAN relaxed them. The saddle needn't lie beside the lowest form.", "space_group": "Cmc2_1 (36)", "conventional_cell_ang": [[8.884, 0.0, 0.0], [0.0, 5.501, 0.0], [0.0, 0.0, 4.856]], "supercell_ang": [[8.884, 11.003, 0.0], [8.884, -11.003, 0.0], [8.884, 0.0, -14.568]], "lowest_form": ["Cr 0.00 0.00 0.00", "O -0.35 2.03 0.28", "N 1.54 -1.52 -0.25", "N 1.95 1.08 -0.28", "O -0.28 -1.04 -2.16", "N -2.08 -1.45 -0.23", "Si 2.62 -0.35 0.52", "O -0.29 -1.05 2.56", "Si 1.31 -1.45 -2.02", "Si 1.26 2.49 0.52", "N -2.80 1.21 -0.28", "Si -1.89 -1.40 -1.98", "N 2.21 -0.18 2.16", "Si -1.96 2.49 0.50", "Si -3.19 -0.29 0.50", "Si 1.26 -3.12 0.50", "O -0.31 -3.42 0.23", "Si 2.52 1.32 -1.97", "Si 1.27 -1.42 2.92", "N 2.22 -0.20 -2.72", "N -2.79 -0.13 2.16", "Si -1.87 -3.06 0.50", "Si -1.87 -1.39 2.91", "N 1.64 2.58 2.16", "N -2.80 -0.15 -2.70", "N 1.64 -2.92 2.16", "Si -3.19 1.36 -1.97", "N 1.60 2.56 -2.70", "N -2.28 2.61 2.17", "Si 2.58 1.35 2.93", "O 4.16 -0.61 0.19", "N -2.25 -2.89 2.15", "N 1.64 3.93 -0.28", "N 1.63 -2.95 -2.71", "N -2.24 2.59 -2.70"], "highest_saddle": ["Cr 0.00 0.00 0.00", "O 0.00 -1.00 1.74", "O 0.00 2.08 -0.51", "N -1.83 -1.36 -1.00", "N 1.83 -1.36 -1.00", "N 2.40 0.00 1.34", "N -2.40 0.00 1.34", "Si 2.91 -0.17 -0.30", "Si -2.91 -0.17 -0.30", "Si 1.62 -1.32 2.15", "Si -1.63 -1.32 2.15", "N 2.50 1.33 -1.06", "N -2.50 1.33 -1.06", "O 0.00 -0.88 -2.94", "Si 1.61 2.60 -0.30", "Si -1.61 2.60 -0.30", "O 0.00 -3.27 -0.51", "Si 1.58 -2.96 -0.29", "Si -1.58 -2.96 -0.29", "Si 1.57 -1.26 -2.75", "Si -1.57 -1.26 -2.75", "N 1.94 2.73 1.37", "N -1.94 2.73 1.37", "N 1.97 -2.80 1.38", "N -1.97 -2.80 1.38", "Si 2.86 1.50 2.14", "Si -2.86 1.50 2.14", "Si 2.88 1.49 -2.75", "Si -2.88 1.49 -2.75", "N 2.52 -0.04 -3.47", "N -2.52 -0.04 -3.47", "N 1.92 -1.41 3.81", "N -1.92 -1.41 3.81"]}, "warnings_in_any_run_including_those_set_aside": {"cutoff_below_recommended": "The cutoff of 420 eV is below the recommended 500 eV.", "changed_orbitals": "An atom's p, d or f electrons moved to other orbitals or atoms between two SCF runs.", "changed_spin": "The magnetic moment of an atom or the cell changed by 0.2 Bohr magnetons between two SCF runs.", "neb_electronic_states": "The barrier may be based on energies from two different electronic states.", "neb_end_point": "The last end point is at least 0.010 eV higher than another geometry on the same side of the energy maximum, so the barrier from this end point is underestimated."}, "run_times": ["a first look at one charge, with several r²SCAN relaxations side by side, in our DFT code (81 atoms): 310 s on 16 vCPUs (AMD EPYC).", "a stretch of the search, which is many r²SCAN relaxations and elastic bands, in our DFT code, 4 runs (81 to 241 atoms): 3,649 to 6,676 s each on 16 vCPUs (AMD EPYC, Intel Xeon).", "r²SCAN single point, in our DFT code, 4 runs (81 atoms): 14 to 39 s each on 16 vCPUs (AMD EPYC).", "r²SCAN single point, at the higher cutoff and on the finer mesh, in our DFT code, 6 runs (241 atoms): 87 to 106 s each on 16 vCPUs (AMD EPYC).", "relaxations in r²SCAN and then in HSE06, in our DFT code, 3 runs (81 atoms): 122 to 145 s each on 16 vCPUs (AMD EPYC).", "elastic bands in r²SCAN and then in HSE06, with their ends' relaxations, in our DFT code, 3 runs (81 atoms): 414 to 659 s each on 16 vCPUs (AMD EPYC).", "HSE06 single point, in our DFT code (81 atoms): 79 s on 16 vCPUs (AMD EPYC)."]}